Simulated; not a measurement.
{"formula": "RbMnCrF6", "space_group": "P312", "property": "magnetic ground state among collinear orders", "method": {"name": "r²SCAN+U (U = 1.7 eV on Mn and 1 eV on Cr)", "program": "dft", "known_error": "On oxides and halides with a U in our tests, it told rightly whether a magnet has a net moment or is an antiferromagnet in 158 of 184, missed measured ordered moments by 0.3 μB on average, and gave an order to 10 of 11 that really have none. Its competing phases and elements may have used any of our builds. Put on one zero, their energies agreed within 0.13 meV per atom in nine of ten, but about one magnetic run in fifty ended in another state."}, "notes": ["The moments are spins alone, and a site's is that within a sphere whose radius is about 0.4 of its atom's shortest bond.", "In our tests on five chlorides and bromides, the gap in r²SCAN with a U was up to 1.5 eV too narrow. We have tested no fluoride, whose gap may be several eV too narrow."], "caution": "Some of these results are doubtful; see the notes after them.", "structure": {"cell": {"a": 5.441, "c": 5.998}, "sites": [["Rb", "1a", 0, 0, 0], ["Mn", "1d", "1/3", "2/3", 0.5], ["Cr", "1f", "2/3", "1/3", 0.5], ["F", "6l", 0.3894, 0.0281, 0.6797]], "relaxed_in": "r²SCAN+U (U = 1.7 eV on Mn and 1 eV on Cr)", "starting_structure": "a calculated one from the Alexandria database"}, "values": {"magnetic_order": "ferromagnetic", "kind_of_order_is_decided_in_this_method": false, "net_moment_μB_per_formula_unit": 8.0, "magnetisation_T": 0.61, "site_moments_μB": {"Mn": 4.28, "Cr": 2.43, "F": 0.04}, "list_of_orders": [{"order": "parallel spins", "energy_meV_per_magnetic_atom": 0}, {"order": "spins opposed in none of the Cr–Mn pairs at 3.14 Å, all of the Mn–Mn pairs at 6.00 Å and none of the Cr–Mn pairs at 6.28 Å", "energy_meV_per_magnetic_atom": 0.0}, {"order": "spins opposed in 1/3 of the Cr–Mn pairs at 3.14 Å, none of the Mn–Mn pairs at 6.00 Å and 2/3 of the Cr–Mn pairs at 6.28 Å", "energy_meV_per_magnetic_atom": 3.5}, {"order": "spins opposed in all of the Cr–Mn pairs at 3.14 Å, all of the Mn–Mn pairs at 6.00 Å and all of the Cr–Mn pairs at 6.28 Å", "energy_meV_per_magnetic_atom": 10.3}, {"order": "Cr opposed to Mn (spins opposed in all of the Cr–Mn pairs at 3.14 Å, none of the Mn–Mn pairs at 6.00 Å and all of the Cr–Mn pairs at 6.28 Å)", "energy_meV_per_magnetic_atom": 10.3}]}, "ground_state": {"method": "r²SCAN+U", "program": "dft", "energy_above_hull_meV_per_atom": 8}, "notes_on_the_results": {"notes": ["By their coarse meshes of k-points, the list's energies can be several meV off.", "Another structure of this formula, one from our own calculations in space group Imma, lies 8 meV per atom below the crystal.", "The magnetic order is undecided, since the lowest states are too close to rank with confidence. One of them has opposed spins and no net moment, and the values are for another.", "This is the lowest state found from nine collinear starts. The list's distances and energies, per Mn or Cr atom, are from rougher runs with fewer k-points, on the structure relaxed from parallel spins. With the full k-points, and relaxed only where that promised a gain, the best other state lies within 0.1 meV per Mn or Cr atom of it. The list leaves out further states, from +3.5 up."]}}